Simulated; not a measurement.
{"material": "amorphous Sn₄₉Zn₂₆Al₁₈In₇ oxide", "nominal_atomic_percent": {"Al": 6.88, "In": 2.68, "O": 61.76, "Sn": 18.74, "Zn": 9.94}, "how_its_cells_were_made": "The learned potential PET-MAD-S 1.6 cooled 6 melts of about 101 atoms (starting temperature 3200 to 3900 K) at 70 to 86 K/ps, with its pressure corrected to DFT's, to 45% of their starting temperature, and then to 300 K in a few ps. VASP, in r²SCAN+rVV10 without spin, then relaxed each glass's atoms and volume at 0 K. Springs kept the hot anions from pairing. So fast a quench leaves more disorder than a real glass has, and the composition may really crystallise or unmix.", "cell": "Number 3 of 6. One cell's values scatter about the glass's.", "atoms_in_the_cell": {"Al": 7, "In": 3, "O": 63, "Sn": 19, "Zn": 10}, "structure": {"method": "A learned potential's quench, last relaxed in r²SCAN+rVV10 by our DFT code.", "cubic_cell_side_angstrom": 10.674, "positions_angstrom": {"Al": [[2.25, 6.83, 9.93], [2.34, 6.19, 5.04], [8.59, 7.77, 4.34], [2.69, 4.1, 8.33], [2.41, 5.3, 1.88], [0.01, 2.19, 2.61], [7.41, 4.63, 4.1]], "In": [[8.79, 1.46, 10.2], [3.32, 9.86, 9.06], [0.43, 1.31, 7.96]], "O": [[7.28, 9.12, 7.83], [2.18, 1.67, 4.95], [9.04, 5.38, 7.48], [2.17, 2.47, 7.39], [3.52, 3.99, 2.03], [4.83, 2.32, 5.43], [1.68, 1.78, 1.82], [4.43, 3.67, 7.81], [9.77, 8.75, 0.94], [10.02, 7.76, 8.57], [6.87, 6.59, 8.77], [1.65, 0.69, 9.68], [2.94, 6.6, 0.83], [6.98, 0.9, 9.31], [9.9, 2.85, 9.03], [7.27, 0.67, 5.44], [6.67, 8.99, 0.55], [4.39, 8.63, 7.34], [4.72, 8.25, 9.78], [1.78, 7.3, 6.41], [3.86, 7.27, 4.93], [3.28, 5.88, 8.78], [7.08, 3.81, 5.65], [1.85, 8.5, 9.63], [0.21, 0.58, 3.47], [4.6, 8.2, 2.38], [10.09, 7.29, 3.43], [2.03, 3.53, 9.97], [7.4, 7.68, 2.89], [8.59, 4.62, 2.8], [8.47, 0.65, 1.36], [1.19, 4.63, 7.48], [7.11, 3.62, 8.43], [6.3, 2.88, 3.03], [3.07, 4.61, 5.48], [10.15, 2.49, 6.24], [2.08, 9.3, 4.21], [5.85, 5.57, 0.51], [6.77, 8.13, 5.38], [4.54, 10.41, 5.38], [2.28, 10.33, 7.13], [7.11, 3.28, 0.43], [10.12, 10.6, 6.46], [9.24, 7.87, 6.17], [4.57, 0.82, 8.08], [6.42, 10.35, 2.92], [5.7, 5.32, 3.87], [9.09, 5.44, 10.58], [1.67, 9.61, 1.75], [9.86, 10.58, 9.15], [8.99, 9.53, 3.82], [8.15, 6.05, 4.89], [5.62, 6.02, 6.64], [0.49, 5.45, 5.26], [2.04, 6.28, 3.3], [4.58, 2.79, 10.53], [4.11, 0.89, 2.84], [0.68, 3.54, 3.63], [0.72, 5.99, 9.63], [9.06, 2.22, 3.62], [10.01, 2.74, 1.02], [0.7, 5.07, 1.47], [4.0, 0.17, 0.14]], "Sn": [[8.0, 9.47, 1.93], [0.07, 4.16, 10.41], [2.8, 1.82, 0.22], [3.46, 1.21, 6.44], [10.41, 5.35, 3.29], [5.62, 7.37, 3.9], [5.65, 2.31, 8.89], [7.35, 4.96, 9.93], [3.02, 8.88, 5.9], [7.62, 6.64, 6.75], [4.88, 6.95, 8.28], [9.26, 9.32, 7.67], [1.2, 3.45, 5.63], [0.16, 6.34, 7.28], [5.75, 1.13, 4.07], [5.07, 4.25, 5.84], [5.37, 3.82, 1.48], [2.23, 0.42, 3.27], [9.25, 0.69, 4.82]], "Zn": [[9.9, 7.22, 10.46], [4.97, 10.13, 1.62], [5.38, 7.44, 0.75], [8.62, 3.51, 6.99], [0.13, 9.01, 2.85], [0.66, 9.76, 10.63], [2.64, 8.02, 2.36], [6.22, 9.81, 6.31], [8.1, 2.64, 2.03], [6.48, 9.69, 9.51]]}}, "density": {"method": "The volume that VASP's r²SCAN+rVV10 gave after the learned potential's quench.", "known_error": "It was 4% from the measured density (root mean square) in 45 oxide glasses and dense films.", "g_per_cm3": 6.08}, "thermal_conductivity": {"method": "Calculated by the harmonic theory of Allen and Feldman, in r²SCAN+rVV10 without spin, by our plane-wave PAW DFT code. That relaxed the cell's atoms again at its volume, to 0.003 eV/Å, and found its force constants by perturbation theory, at 500 eV and Γ. They were interpolated to 4×4×4 wavevectors, with the long-ranged forces of the Born charges. A mode's diffusivity sums its couplings to the others by the heat flux, and we gave that sum's delta function a Gaussian's standard deviation of 1.1 meV, which is four spacings of the lower half of the modes. The modes have Bose–Einstein statistics, and the structure is frozen at every temperature. Anharmonicity, the long free paths of sound waves, any electrons' heat and a film's interfaces are left out.", "known_error": "It usually reads low, and it failed its check on films. For about 55 bulk oxide glasses at room temperature, it gave a median 0.8 of the measured value, and 0.65 to 1.1 for eight in ten. About a quarter of those were measured as diffusivities, which we multiplied by our own heat capacities. For 19 oxide and nitride films the median was 0.8 too, but that range was 0.5 to 1.6, and it predicted the changes between one laboratory's films no better than assuming none. In–Zn and In–Ga–Zn oxides read 0.45 to 0.75, and no oxide of Hf or Zr could be checked. Other temperatures are nearly unchecked, and the cold values can be much lower still, as Si₃N₄'s was at 100 K.", "at_300_k_w_per_m_k": 0.839, "along_x_y_and_z_at_300_k_w_per_m_k": [0.832, 0.839, 0.845], "by_temperature_w_per_m_k": {"100 K": 0.443, "150 K": 0.598, "200 K": 0.708, "250 K": 0.784, "300 K": 0.839, "400 K": 0.906, "500 K": 0.943, "600 K": 0.965}}, "dielectric_response": {"method": "Perturbation theory in r²SCAN+rVV10 by our DFT code, on a shifted 2×2×2 mesh, with the ions' part from the harmonic modes at Γ. One soft mode can dominate that part in a cell.", "known_error": "These weren't themselves checked against measurements. In 356 oxide cells both constants were a median 2% above those of a method in VASP, whose static constant erred by about 25% against measured oxides. That one was 1.6 to 1.8 times too high for five of nine films with much La or Zr, and only 0.4 to 0.6 of the four highest measured constants, those of Nb₂O₅, SrTa₂O₆, LaLuO₃ and a bismuth borate.", "electronic_dielectric_constant": 4.1, "static_dielectric_constant": 15.4, "mean_born_charges_e": {"Al": 2.91, "In": 3.34, "O": -2.06, "Sn": 4.06, "Zn": 2.24}}, "run_times": ["r²SCAN+rVV10 relaxation, perturbation theory with a field and Allen–Feldman sums in our DFT code (102 atoms): 574 s on 16 vCPUs (AMD EPYC)."]}